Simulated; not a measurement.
{"material": "amorphous Sn₆₂Ga₂₀Hf₁₀Si₈ oxide", "family": "amorphous oxide semiconductors", "design": {"base": "Sn", "second": "Hf", "second_percent": 10, "third": "Si", "third_percent": 8, "fourth": "Ga", "fourth_percent": 20}, "nominal_atomic_percent": {"Ga": 6.9, "Hf": 3.45, "O": 65.52, "Si": 2.76, "Sn": 21.38}, "method": "One cell of this glass, which learned potentials quenched from the melt and DFT then relaxed. One cell's values scatter about the glass's. Springs kept the hot anions from pairing. So fast a quench leaves more disorder than a real glass has, and the composition may really crystallise or unmix. VASP then calculated the cells in r²SCAN+rVV10 at one k-point, without spin. A cell counts as relaxed if no force is over 0.15 eV/Å. A learned potential proposes how the ions follow a strain or a field, and directions in which it slides are pinned. That can leave one cell's modulus a fifth too high. The moduli are Voigt's averages, an upper bound. Neighbours are counted within 1.32 times the cation's usual distance to its three nearest anions, and their means are over the cations. The mean bond length averages each kind of bond's median. The formation energy is from the elements' crystals and molecules, whose runs had their own cutoff and k-meshes, with no correction. The electrons' responses are plain r²SCAN's. The spectrum is of independent electrons on a finer mesh, with the empty bands raised by HSE06's shift. Tauc's line is fitted where α is 30,000 to 200,000 per cm, and no gap is given where it ends well below the cells' lowest transitions. The index is at 633 nm, from ε∞ in a finite field, with that spectrum's dispersion.", "check_against_measurements": {"summary": "Against measurements on dense films and bulk glasses of oxides and oxynitrides, this method's mean error, and its root-mean-square error in a change, were: density 1% low and 5% (45 cases); Young's modulus 18% low and 21% (29 cases); index 1% high and 3% (34 cases); dielectric constant κ 3% low and 37% (76 cases); Tauc gap 13% low and 23% (31 cases, and 1 with no value). Over amorphous materials of all sorts, they were 1% high and 2% for 50 bond lengths, and 1% high and 13% for 53 coordination numbers. No formation energy or thermal conductivity was compared.", "properties": {"density": {"bar": "met", "least_change_taken_as_resolved": "12%"}, "Young's modulus": {"bar": "missed, with an error in a change of 21% (23% among films), against a bar of 11% and 64% for predicting no change", "least_change_taken_as_resolved": "26%"}, "refractive index": {"bar": "missed, with an error in a change of 4.1% among films, against a bar of 3.5% and 19% for predicting no change", "least_change_taken_as_resolved": "7%"}, "dielectric constant κ": {"bar": "missed, with an error in a change of 37% (45% among films), against a bar of 15% and 90% for predicting no change", "least_change_taken_as_resolved": "57%"}, "mean bond length": {"bar": "missed, with an error in a change of 2.7% among films, against a bar of 2% and 22% for predicting no change", "least_change_taken_as_resolved": "4%"}, "mean coordination number": {"bar": "missed, with an error in a change of 13% (15% among films), against a bar of 10% and 69% for predicting no change", "least_change_taken_as_resolved": "17%"}}}, "atoms_in_the_cell": {"Ga": 6, "Hf": 3, "O": 63, "Si": 3, "Sn": 21}, "density_g_per_cm3": 6.219, "youngs_modulus_gpa": 105.605, "mean_coordination": 5.545, "mean_bond_length_angstrom": 2.01, "formation_energy_ev_per_atom": -2.057, "bulk_modulus_gpa": 104.904, "shear_modulus_gpa": 39.635, "failures": [], "structure_from_the_learned_potential": {"cubic_cell_side_angstrom": 10.688, "positions_angstrom": {"Ga": [[6.155, 0.378, 1.653], [2.371, 3.375, 10.051], [3.451, 1.4, 5.267], [7.808, 2.605, 5.556], [9.215, 10.205, 2.105], [9.694, 4.037, 10.272]], "Hf": [[9.193, 10.145, 7.022], [4.488, 5.689, 8.658], [7.124, 8.296, 8.732]], "O": [[9.873, 6.413, 3.356], [9.181, 2.574, 1.261], [10.148, 1.141, 6.826], [8.287, 10.221, 8.839], [2.064, 1.379, 1.139], [5.117, 8.525, 5.236], [5.161, 10.406, 0.08], [0.093, 7.294, 10.024], [10.369, 4.717, 8.62], [10.386, 9.181, 5.483], [2.846, 4.832, 9.068], [0.222, 9.872, 8.377], [4.699, 7.663, 9.323], [7.832, 0.797, 5.854], [10.586, 0.58, 3.067], [5.307, 5.138, 10.616], [5.016, 0.386, 5.37], [8.097, 3.444, 7.145], [7.402, 7.494, 10.497], [1.897, 0.696, 6.016], [4.526, 7.556, 1.521], [1.428, 6.925, 7.35], [0.525, 3.658, 6.01], [2.547, 0.872, 3.672], [9.483, 2.416, 9.28], [7.709, 9.006, 5.983], [2.79, 9.088, 7.041], [8.867, 3.446, 4.226], [7.653, 0.878, 3.025], [10.404, 8.747, 1.507], [2.33, 9.682, 9.921], [5.958, 4.713, 5.477], [6.332, 2.636, 4.264], [7.766, 10.389, 0.831], [6.471, 6.853, 7.566], [6.888, 1.937, 8.988], [6.566, 2.174, 0.956], [10.259, 0.317, 0.369], [7.813, 4.378, 9.651], [2.325, 8.762, 4.332], [0.692, 3.534, 0.224], [9.007, 8.011, 7.965], [4.413, 4.136, 3.207], [5.872, 9.919, 8.237], [6.749, 4.529, 2.03], [3.844, 0.759, 7.8], [3.026, 4.067, 1.171], [9.65, 6.194, 5.961], [3.177, 9.791, 1.89], [4.044, 6.397, 6.722], [1.781, 6.588, 1.732], [0.866, 3.812, 3.053], [7.155, 6.877, 4.268], [3.873, 6.63, 4.056], [4.109, 2.467, 10.169], [3.896, 3.082, 5.49], [5.708, 9.769, 2.978], [1.61, 5.738, 4.575], [1.565, 2.081, 8.649], [4.54, 1.478, 2.154], [5.645, 4.1, 8.124], [8.485, 9.21, 3.479], [9.209, 5.411, 0.809]], "Si": [[5.106, 3.692, 4.628], [7.094, 3.535, 8.429], [3.121, 0.72, 2.142]], "Sn": [[2.473, 7.174, 5.739], [1.018, 10.34, 4.509], [10.477, 4.793, 4.603], [8.893, 7.67, 4.731], [8.504, 0.996, 10.194], [7.156, 5.68, 0.443], [5.809, 6.632, 5.662], [0.432, 2.264, 1.798], [3.941, 8.747, 0.087], [10.624, 2.864, 7.65], [4.92, 3.468, 1.156], [4.605, 9.71, 6.77], [10.557, 6.739, 1.441], [1.919, 0.134, 8.002], [7.716, 2.868, 2.622], [2.626, 5.182, 2.86], [0.361, 9.275, 10.303], [5.135, 1.029, 9.263], [4.148, 8.464, 3.248], [6.944, 10.26, 4.508], [10.352, 6.582, 7.954]]}}, "structure_relaxed_by_dft": {"cubic_cell_side_angstrom": 10.662, "positions_angstrom": {"Ga": [[6.159, 0.343, 1.631], [2.346, 3.437, 10.023], [3.486, 1.385, 5.197], [7.799, 2.698, 5.543], [9.207, 10.193, 2.111], [9.611, 4.031, 10.357]], "Hf": [[9.198, 10.079, 7.034], [4.492, 5.685, 8.602], [7.035, 8.307, 8.671]], "O": [[9.888, 6.443, 3.369], [9.2, 2.627, 1.307], [10.355, 1.052, 7.098], [8.218, 10.211, 8.793], [2.05, 1.342, 1.091], [5.047, 8.461, 5.23], [5.17, 10.376, 0.036], [0.065, 7.29, 10.04], [10.243, 4.767, 8.68], [10.389, 9.161, 5.467], [2.834, 4.896, 9.062], [0.257, 9.669, 8.37], [4.748, 7.689, 9.229], [8.017, 0.872, 5.834], [10.588, 0.597, 3.054], [5.269, 5.147, 10.56], [5.052, 0.378, 5.438], [8.137, 3.436, 7.188], [7.393, 7.503, 10.426], [1.918, 0.657, 5.894], [4.68, 7.553, 1.486], [1.424, 6.69, 7.334], [0.348, 3.529, 5.944], [2.598, 0.861, 3.606], [9.395, 2.429, 9.33], [7.663, 9.033, 5.992], [2.663, 8.954, 6.905], [8.805, 3.548, 4.192], [7.693, 0.888, 2.999], [10.451, 8.743, 1.579], [2.352, 9.592, 9.942], [6.055, 4.656, 5.414], [6.317, 2.548, 4.268], [7.75, 10.288, 0.832], [6.462, 6.821, 7.506], [6.813, 1.918, 8.923], [6.625, 2.137, 0.903], [10.201, 0.32, 0.342], [7.732, 4.362, 9.697], [2.32, 8.671, 4.215], [0.685, 3.6, 0.271], [8.947, 8.019, 7.911], [4.37, 4.02, 3.241], [5.805, 9.939, 8.142], [6.66, 4.495, 2.009], [3.651, 0.657, 7.814], [3.034, 4.05, 1.175], [9.605, 6.202, 5.967], [3.235, 9.742, 1.869], [4.032, 6.295, 6.651], [1.813, 6.558, 1.723], [0.9, 3.812, 3.084], [7.128, 6.878, 4.217], [3.924, 6.552, 3.971], [4.094, 2.477, 10.1], [3.945, 3.047, 5.586], [5.707, 9.791, 3.029], [1.64, 5.708, 4.603], [1.511, 2.251, 8.638], [4.561, 1.48, 2.07], [5.638, 4.097, 8.058], [8.465, 9.214, 3.499], [9.123, 5.448, 0.881]], "Si": [[5.11, 3.637, 4.645], [7.064, 3.524, 8.444], [3.146, 0.7, 2.071]], "Sn": [[2.451, 7.17, 5.757], [1.059, 10.244, 4.407], [10.457, 4.829, 4.604], [8.856, 7.669, 4.732], [8.41, 0.975, 10.177], [7.086, 5.731, 0.473], [5.789, 6.578, 5.61], [0.473, 2.29, 1.817], [3.963, 8.706, 0.074], [10.462, 2.974, 7.69], [4.923, 3.442, 1.108], [4.462, 9.635, 6.757], [10.555, 6.73, 1.451], [1.641, 0.353, 7.876], [7.7, 2.876, 2.611], [2.652, 5.158, 2.875], [0.421, 9.264, 10.339], [5.043, 1.011, 9.176], [4.206, 8.407, 3.229], [6.964, 10.331, 4.539], [10.315, 6.624, 7.993]]}}, "run_times": ["melt and quench on the learned potential PET-MAD-S 1.6 (with VASP's single points, to correct its pressure), 6 runs (96 to 104 atoms): 2,833 to 4,982 s each on 16 vCPUs (AMD EPYC, Intel Xeon).", "r²SCAN+rVV10 relaxation in VASP, 6 runs (96 to 104 atoms): 954 to 6,982 s each on 16 vCPUs (AMD EPYC, Intel Xeon).", "r²SCAN response to a field in VASP, 4 runs (99 to 104 atoms): 1,932 to 3,486 s each on 16 vCPUs (AMD EPYC).", "r²SCAN+rVV10 force constants in VASP, 4 runs (99 to 104 atoms): 1,506 to 2,299 s each on 16 vCPUs (AMD EPYC, Intel Xeon).", "r²SCAN+rVV10 elastic constants in VASP, 6 runs (96 to 104 atoms): 2,177 to 4,364 s each on 16 vCPUs (AMD EPYC, Intel Xeon).", "HSE06 levels in VASP, 4 runs (99 to 104 atoms): 321 to 442 s each on 16 vCPUs (AMD EPYC, Intel Xeon).", "r²SCAN optical spectrum in VASP, 4 runs (99 to 104 atoms): 1,466 to 2,478 s each on 16 vCPUs (AMD EPYC)."]}